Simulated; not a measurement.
{"film": "amorphous In–Ga–Zn oxide (In:Ga:Zn = 2:1:1)", "defect": "an oxygen vacancy", "method": "Plane-wave PAW DFT in VASP 6.6.1, with the potentials In_d, Ga_d_GW, Zn, O and H, at 450 eV, in a periodic amorphous cell of about 72 metal atoms, made self-consistent at the one k-point (¼, ¼, ¼). Each run begins with a rough one in PBEsol, which in a charged cell gives a BRMIX warning, as it starts from neutral atoms. Every run is a single point at a structure that r²SCAN relaxed in our DFT code, in a cell that a learned potential had quenched. A defect's structure is a minimum from a search about one site. It needn't be the lowest there, nor its charge the stable one. The cell has one defect for about 100 O, and a uniform background cancels any charge. Its O are matched to the perfect film's by the least movement, which also names any vacant site, and a distance from the defect is from the nearest of that site and its H. r²SCAN and LAK are meta-GGAs, and HSE06 is a screened hybrid. A hyperfine coupling, as ESR or ENDOR sees it, is between the cell's one unpaired electron and a nucleus, with the atoms at rest, scalar relativity and no spin–orbit coupling. It has an isotropic (Fermi contact) part and a dipolar one, and its principal values include both. The core's polarisation is included for O, and left out for the metals. The nuclear g-factors are 5.586 for ¹H, −0.758 for ¹⁷O, 1.231 for ¹¹⁵In, 1.344 for ⁶⁹Ga and 0.350 for ⁶⁷Zn, from PySCF's table. An atom's spin is that within its own sphere, so the atoms' spins add up to less than one, and H's small sphere holds only about 37% of a neutral H atom's. The spread is the share of the atoms over which the spin lies, by the participation ratio of their spins' sizes. The pattern's standard deviation is that in field of all the ESR lines together, resolved splittings included, from the couplings of all the cell's In, Ga and H, taken as those isotopes, over all directions, at a g of 2 and in a much greater field. It isn't one line's width, and where one nucleus gives most of it, ESR may see separate lines. In, Ga and Zn count as bonded to O within 2.65, 2.35 and 2.5 Å, and to H within 2.45, 2.2 and 2.25, and H to O within 1.3.", "film's_making": "The film is modelled by 8 cubic, periodic and stoichiometric cells of 171 atoms, with no surface and no hydrogen of their own. A learned potential cooled each from a melt, at 10 K/ps from 1,900 to 700 K, at no pressure. r²SCAN relaxed the cells to zero pressure, though a cube keeps a shear stress of about 1 GPa, and aged them: it put a vacancy (neutral, and +2) or a proton at each O, or a hydride beside each metal atom, relaxed, undid that and relaxed again, and kept any form that was over 0.04 eV lower with no O–O or metal–metal bond. A wider search can still find lower ones. A sputtered or ALD film isn't made so, and its structure may differ.", "known_errors": "Such a form is almost never the stable one, and many sites have none. Of about 2,100, 99% lay over the mean of the two neighbouring charges in HSE06, and a neutral H atom by 1.7 to 3.2 eV. In eight small radicals in r²SCAN, each element's largest principal values were on average within 3% of those of PySCF with all electrons. In another, whose spin lies in a p orbital of O, r²SCAN's isotropic part there was 50% too large, and HSE06's 4%. At a Zn with spin in its d shell, the core's term that is left out can exceed the isotropic coupling. In six defects' cells in r²SCAN, four k-points moved the largest isotropic coupling by at most 3%, though in three the gap closed, so a larger cell, which wasn't tried, might not hold the electron so. LAK's and HSE06's values are at r²SCAN's structure, and would differ at their own. No second code has repeated a film.", "lab_check": "Against the largest principal values at ten nuclei, of interstitial Zn in ZnSe, H in CaF₂, muonium in MgO and the radicals ZnH, GaO and InO, HSE06's median miss was 5%, with eight within 30%, which passes our bars of 15% and three quarters. r²SCAN's was 5%, and LAK's 6%. But the only Ga and In among them, in GaO and InO, were 46 and 68% too small in HSE06, 30 and 44% in r²SCAN, and 10 and 12% in LAK. We found no measured coupling of a vacancy, or in a film.", "series": "Hyperfine couplings: oxygen vacancies in amorphous In–Ga–Zn oxide (In:Ga:Zn = 2:1:1)", "cell": {"name": "cell 5, site 77, from a later search", "atoms_with_no_defect": "In36 Ga18 Zn18 O99", "side_Å": 13.19, "film's_density_g/cm³": 6.1}, "charge": "+1", "metals_about_the_vacant_site_in_the_perfect_film": "In2Zn2", "about_this_form": ["In r²SCAN this form's highest filled level lies over the conduction edge or within 0.6 eV of it, so in a larger cell the band may take its electrons."], "electrons": "one more than O²⁻, OH⁻, H⁻ and H₂ need", "spin's_spread": {"r²SCAN": 0.143, "LAK": 0.124, "HSE06": 0.105}, "atom_with_the_most_spin_in_its_sphere": {"r²SCAN": "In 24", "LAK": "In 24", "HSE06": "In 24"}, "nuclei,_which_are_any_H_and_the_atoms_with_the_most_spin_or_contact_density": [{"nucleus": "¹¹⁵In of atom 24", "neighbours": "O at 2.10, 2.13, 2.15, 2.24 and 2.32 Å; nearest metal Ga at 3.04 Å", "from_the_defect_Å": 2.23, "in_the_perfect_film": "O at 2.13, 2.15, 2.15, 2.17, 2.27 and 2.33 Å; nearest metal Zn at 3.05 Å", "moved_from_there_Å": 0.09, "spin_in_s,_p_and_d": {"r²SCAN": "0.042 0.022 0.005", "LAK": "0.042 0.024 0.005", "HSE06": "0.050 0.024 0.006"}, "isotropic_coupling_MHz": {"r²SCAN": 1290, "LAK": 1203, "HSE06": 1409}, "principal_values_MHz": {"r²SCAN": [1263, 1264, 1345], "LAK": [1170, 1171, 1266], "HSE06": [1377, 1378, 1471]}}, {"nucleus": "¹¹⁵In of atom 13", "neighbours": "O at 2.08, 2.11, 2.20, 2.20 and 2.32 Å; nearest metal Zn at 3.14 Å", "from_the_defect_Å": 2.27, "in_the_perfect_film": "O at 2.10, 2.13, 2.17, 2.22, 2.27 and 2.37 Å; nearest metal Zn at 2.99 Å", "moved_from_there_Å": 0.1, "spin_in_s,_p_and_d": {"r²SCAN": "0.029 0.020 0.007", "LAK": "0.029 0.022 0.008", "HSE06": "0.033 0.021 0.008"}, "isotropic_coupling_MHz": {"r²SCAN": 883, "LAK": 851, "HSE06": 936}, "principal_values_MHz": {"r²SCAN": [856, 859, 934], "LAK": [820, 822, 912], "HSE06": [906, 908, 993]}}, {"nucleus": "¹⁷O of atom 93", "neighbours_(and_how_many_O_each_metal_has)": "Zn at 1.89 Å (3 O), Zn at 2.01 Å (4 O), In at 2.11 Å (5 O), In at 2.27 Å (6 O)", "from_the_defect_Å": 2.7, "in_the_perfect_film": "Zn at 1.95 Å (4 O), Zn at 1.97 Å (4 O), In at 2.13 Å (6 O), In at 2.21 Å (6 O)", "moved_from_there_Å": 0.07, "spin_in_s,_p_and_d": {"r²SCAN": "0.006 0.031 0.000", "LAK": "0.006 0.037 0.000", "HSE06": "0.007 0.031 0.000"}, "isotropic_coupling_MHz": {"r²SCAN": -58.1, "LAK": -58.1, "HSE06": -63.8}, "principal_values_MHz": {"r²SCAN": [-51.7, -52.2, -70.4], "LAK": [-51.3, -51.4, -71.6], "HSE06": [-56.9, -57.4, -77.0]}}, {"nucleus": "¹⁷O of atom 151", "neighbours_(and_how_many_O_each_metal_has)": "Ga at 1.91 Å (4 O), Zn at 1.99 Å (4 O), Zn at 2.09 Å (4 O), In at 2.24 Å (5 O)", "from_the_defect_Å": 2.89, "in_the_perfect_film": "Ga at 1.88 Å (4 O), Zn at 2.03 Å (4 O), Zn at 2.06 Å (5 O), In at 2.27 Å (6 O)", "moved_from_there_Å": 0.02, "spin_in_s,_p_and_d": {"r²SCAN": "0.006 0.031 0.000", "LAK": "0.006 0.034 0.000", "HSE06": "0.007 0.031 0.000"}, "isotropic_coupling_MHz": {"r²SCAN": -58.0, "LAK": -58.6, "HSE06": -63.5}, "principal_values_MHz": {"r²SCAN": [-51.7, -51.9, -70.3], "LAK": [-52.2, -52.5, -71.2], "HSE06": [-56.7, -57.1, -76.8]}}, {"nucleus": "¹¹⁵In of atom 8", "neighbours": "O at 2.07, 2.11, 2.12, 2.18 and 2.19 Å; nearest metal In at 3.08 Å", "from_the_defect_Å": 4.95, "in_the_perfect_film": "O at 2.07, 2.12, 2.12, 2.15 and 2.19 Å; nearest metal In at 3.09 Å", "moved_from_there_Å": 0.06, "spin_in_s,_p_and_d": {"r²SCAN": "0.003 0.001 0.000", "LAK": "0.003 0.001 0.000", "HSE06": "0.003 0.001 0.000"}, "isotropic_coupling_MHz": {"r²SCAN": 98, "LAK": 80, "HSE06": 89}, "principal_values_MHz": {"r²SCAN": [97, 97, 101], "LAK": [78, 78, 83], "HSE06": [87, 88, 92]}}, {"nucleus": "¹¹⁵In of atom 10", "neighbours": "O at 2.13, 2.16, 2.16, 2.19, 2.22 and 2.27 Å; nearest metal In at 3.08 Å", "from_the_defect_Å": 3.82, "in_the_perfect_film": "O at 2.13, 2.17, 2.18, 2.20, 2.21 and 2.21 Å; nearest metal In at 3.09 Å", "moved_from_there_Å": 0.02, "spin_in_s,_p_and_d": {"r²SCAN": "0.003 0.000 0.000", "LAK": "0.003 -0.001 0.000", "HSE06": "0.004 0.000 0.000"}, "isotropic_coupling_MHz": {"r²SCAN": 103, "LAK": 73, "HSE06": 101}, "principal_values_MHz": {"r²SCAN": [102, 103, 103], "LAK": [73, 73, 73], "HSE06": [101, 101, 102]}}], "ESR_pattern's_standard_deviation_mT": {"whole": {"r²SCAN": 163.4, "LAK": 152.9, "HSE06": 175.4}, "without_the_nucleus_that_adds_most": {"r²SCAN": 95.6, "LAK": 90.1, "HSE06": 99.3}}, "run_times": ["r²SCAN single point with spin, and hyperfine couplings, in VASP (170 atoms): 2,103 s on 16 vCPUs (Intel Xeon).", "LAK single point with spin, and hyperfine couplings, in VASP (170 atoms): 2,411 s on 16 vCPUs (AMD EPYC).", "HSE06 single point with spin, and hyperfine couplings, in VASP (170 atoms): 3,423 s on 32 vCPUs (Intel Xeon)."]}